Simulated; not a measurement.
{"formula": "La3CuSiS7", "space_group": "P6_3", "property": "point defect", "of": {"defect": "Mg on La's site"}, "method": {"name": "HSE06 supercell at one k-point, with the atoms held where r²SCAN left them after a search in PBEsol, and corrected for its size", "program": "VASP 6.6.1, with our DFT code for the band gap and the permittivities, and pydefect 0.10.1 for the correction", "known_error": "Only two deep acceptors' levels were checked, which were 0.06 and 0.13 eV deeper than measured; it binds localised holes less deeply than our study in r²SCAN, by up to 2 eV in the widest gaps."}, "notes": ["Charges from +3 to −1 were calculated, in a supercell of 48 atoms whose images lie 10.4 Å apart. There, at one mean-value k-point, away from Γ, VASP relaxed 16 defect structures with PBEsol, and then, with r²SCAN, the best at each charge that the defect held. A relaxation stops, often at its first step in the second functional, once it is predicted to gain under 4 meV more in the first or 8 meV in the second, and that gain is counted. One that runs out of steps may have up to 50 meV left. The size correction (after Kumagai and Oba) uses a static permittivity of 14.1 to 15.8 by axis.", "This Mg has no valence electron left to give once the defect's charge is −1, so at +1 the further holes are on the host's atoms. Only the nearest neighbours are listed, so longer bonds may be left out.", "The remaining notes are on the crystal's structure and ground state.", "r²SCAN puts Cu's and Ag's filled d levels too high, so such a compound's gap is typically 0.6 to 1.1 eV too narrow, and can close."], "caution": "Some of these results are doubtful; see the notes after them.", "structure": {"cell": {"a": 10.358, "c": 5.851}, "sites": [["La", "6c", 0.1233, 0.3568, 0], ["Cu", "2a", 0, 0, 0.0223], ["Si", "2b", "1/3", "2/3", 0.4138], ["S", "2b", "1/3", "2/3", 0.7732], ["S", "6c", 0.0843, 0.2466, 0.5135], ["S", "6c", 0.1161, 0.5899, 0.2752]], "relaxed_in": "r²SCAN", "starting_structure": "a calculated one from the Materials Project"}, "values": {"host_band_gap_eV": 2.67, "stable_charges": [1, -1], "further_charges_may_be_stable": true, "transition_levels": [{"charges": "+1/-1", "above_valence_band_eV": 0.5, "below_conduction_band_eV": 2.17}]}, "ground_state": {"method": "r²SCAN", "program": "our DFT code", "energy_above_hull_meV_per_atom": 0, "magnetic_order": "none"}, "notes_on_the_results": {"notes": ["VASP then ran HSE06 on four of the defect's structures and on the perfect cell, with the atoms held. Those are the states that were stable in r²SCAN or might become so, and the hybrid hasn't tested any other charge. The valence-band top is the perfect cell's highest level, moved by r²SCAN's step from its k-point to the true top, and the gap of 2.7 eV is HSE06's by our DFT code.", "As the Fermi level rises through the gap, the defect's charge goes from +1 to −1. (+1/−1) lies 0.50 eV above the valence-band top and 2.17 eV below the conduction-band bottom. It takes more than one electron at once, but there the charge 0 lies 0.05 eV higher, so near that a negative U isn't shown.", "Counting from the valence-band top, the study from r²SCAN's energies, in the same gap, has (+1/0) unsettled at 0.21 eV; (0/−1) at 0.61 eV. That study's energy at a charge of 0 isn't plain r²SCAN's, whose self-interaction tends to spread a carrier. The trapped hole's energy is taken from its orbital, as calculated in the same structure without that carrier.", "At a charge of −1, it has 5 S at 2.54 to 2.72 Å and 1 Cu at 3.03 Å, where La had 8 S at 2.88 to 3.17 Å and 1 Cu at 3.25 Å (of which 3 S are now 3.65 to 3.86 Å away), and lies 0.8 Å off the site. At a charge of +1, it has 6 S at 2.44 to 3.07 Å and 1 Cu at 3.37 Å, where La had 8 S at 2.88 to 3.17 Å and 1 Cu at 3.25 Å (of which 2 S are now 3.45 to 3.51 Å away), and lies 0.7 Å off the site, and one S atom has moved 1.4 Å towards the defect's site, and two S have formed a bond of 2.12 Å.", "With self-interaction taken out, the study in r²SCAN traps a hole 0.61 eV from the valence-band top, at a charge of 0. Methods can differ by half an eV or more on such a carrier, even on one structure.", "Much of the conduction-band bottom lies on La, whose 4f levels r²SCAN misplaces, so the defect's levels are less sure than usual.", "HSE06 often makes so wide a gap too narrow, by a few tenths of an eV or, in the widest, by over 2 eV, so levels may lie further from one edge or both than is given, and one just inside the true gap may be missed."]}, "run_times": {"this_property": ["Our DFT code, r²SCAN single point (24 atoms, 36 k-points): 25 s on 4 vCPUs (AMD EPYC).", "Our DFT code, HSE06 single point with band energies (24 atoms, 36 k-points, bands at 2 k-points): 3.6 min on 32 vCPUs (AMD EPYC).", "Our DFT code, r²SCAN single point with band energies (24 atoms, 45 k-points, bands at 4 k-points): 33 s on 4 vCPUs (AMD EPYC).", "Our DFT code, r²SCAN DFPT Γ-point phonons, permittivity and Born charges with their ground state (24 atoms, 45 k-points, further k-points of its own for the field's response): 2.7 min on 16 vCPUs (AMD EPYC).", "pydefect, finite-size charge corrections, 27 runs: 1 to 3 s each on 4 vCPUs, summing to 57 s.", "Its runs, timed or not, include those on the perfect crystal, and the semilocal search for the defect's structures."]}}